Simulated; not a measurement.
{"formula": "Zn2Ga3", "space_group": "P-3m1", "property": "orbital make-up of the electronic states", "method": {"name": "r²SCAN, with Löwdin's projections of the states", "program": "our DFT code", "known_error": "In our tests on 61 crystals, our DFT code and VASP agreed within 0.05 eV on a centre and 1 point on a share nine times in ten, but another choice of orbitals often changes a share by 10 to 60% of itself, and typically moves a centre by 0.1 eV, or by 0.3 for an early metal's d and 0.7 for a metal's p."}, "notes": ["Our DFT code projects the states on free atoms' orbitals, made orthogonal by Löwdin's method, and our own script averages over energy, so counts and shares are approximate.", "A shell's centre is the mean energy of the middle 80% of its filled states, over all its element's atoms, and its marks are the means around their 10% and 90% points. Its count includes its share of the bonds, so a formally empty shell has one too.", "In our tests against measurement (in arXiv:1505.05245 and arXiv:2007.11150), r²SCAN put the d states of Zn and Cd 1.6 to 3.2 eV too high.", "Energies are from the Fermi level, and states are counted down to −17 eV. A shell may have gaps between its marks, so its centre is a mean and needn't be a level. Weight in a distant band can pull a mark far out, and the centre too.", "Densities of states are of both spins, and are converged to about 5%, except beside narrow peaks and in dips. Those at the Fermi level are averaged over about 0.1 eV, so beside a steep edge they take in its tail.", "The rest of the states lies in shells that aren't named, such as most elements' outer s, or in no orbital, as between the atoms. Most metals' empty p shells aren't projected on, so their neighbours' counts and shares take in part of that weight."], "structure": {"cell": {"a": 4.131, "c": 6.014}, "sites": [["Zn", "2d", "1/3", "2/3", 0.1885], ["Ga", "1a", 0, 0, 0], ["Ga", "2d", "1/3", "2/3", 0.6307]], "relaxed_in": "r²SCAN", "starting_structure": "a calculated one from the Alexandria database"}, "values": {"filled_shells": {"Zn 3d": {"electrons_per_atom": 9.9, "centre_eV": -7.83, "lower_mark_eV": -8.2, "upper_mark_eV": -7.5}, "Ga 4s": {"electrons_per_atom": 1.4, "centre_eV": -5.85, "lower_mark_eV": -9.6, "upper_mark_eV": -1.4}, "Ga 4p": {"electrons_per_atom": 2.3, "centre_eV": -3.76, "lower_mark_eV": -8.5, "upper_mark_eV": -0.6}}, "states_at_the_fermi_level_per_eV_per_atom": 0.32, "mean_states_per_eV_per_atom_in_ranges_from_the_fermi_level": {"−1.5 to 0 eV": 0.34, "−0.3 to 0 eV": 0.36, "0 to 0.3 eV": 0.31, "0 to 1.5 eV": 0.34}, "shares_at_the_fermi_level_percent": {"Ga 4p": 65, "Ga 4s": 19, "Zn 3d": 2, "the rest": 14}, "states_at_the_fermi_level_per_eV_per_atom_of_its_element": {"Zn 3d": 0.014, "Ga 4s": 0.1, "Ga 4p": 0.35}}, "ground_state": {"method": "r²SCAN", "program": "our DFT code", "energy_above_hull_meV_per_atom": 120, "magnetic_order": "none"}, "notes_on_the_results": {"notes": ["Within 1.5 eV of the Fermi level the density of states, per eV and atom and averaged over about 0.1 eV, is highest (0.38) at +1.20 eV. Within 1.5 eV of the Fermi level it is lowest (0.31) at +0.30 eV.", "The remaining notes are on the crystal's structure and ground state.", "Another structure of this formula, one from Alexandria in space group C2/m, lies 19 meV per atom below the crystal."]}, "run_times": {"this_property": ["Our DFT code, r²SCAN single point with density of states (5 atoms, 600 k-points, 3,564-point k-mesh for the density of states): 40 s on 4 vCPUs (Intel Xeon)."]}}